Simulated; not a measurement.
{"formula": "Mg3VO4", "space_group": "P2/c", "property": "lattice thermal conductivity", "of": {"temperature_K": 600}, "method": {"name": "the phonons' Boltzmann equation with three-phonon, four-phonon and isotope scattering but none by spins, and wave-like tunnelling between branches, on forces from r²SCAN+U", "program": "The DFT code, phono3py 4.13 and FourPhonon 1.3, with our own scripts for the force constants", "known_error": "In our test of r²SCAN near 300 K on 44 crystals that are bonded in three dimensions, it lay typically 13% above single crystals' measured values and 50% above polycrystals', and one in ten was off by a factor of 2. None of those was a metal or a magnet, or held hydrogen."}, "notes": ["The crystal is taken as perfectly ordered, and any mixing of its elements on one kind of site, as in a solid solution, would usually lower the conductivity, and greatly if their masses differ widely.", "The conductivity is a mean over directions, for the perfect lattice as it is at 0 K, whether or not that survives to this temperature.", "The force constants were fitted to the forces in 46 randomly displaced supercells, with Born charges found by perturbation theory with PBEsol+U, on the crystal as relaxed in that, with a U of 2.4 eV on V.", "The forces are those of the antiferromagnetic state that was calculated, at 0 K. Heat that the spins carry is left out, and so is their scattering of phonons. That scattering would lower the lattice's part, above all where the spins are disordered. In our test at 300 K, MnF₂, MnO and MnTe, and NiO and Fe₂O₃ with a U, came out at 0.7 to 1.4 times their measured conductivities, but Cr₂O₃ at 3.4 times.", "The strongest bonds set the cubic forces' share, which says little of a loosely held atom.", "The carriers' medians are weighted by the heat that each mode carries, and that of the free path needn't be the product of the other two. These medians follow whichever modes still carry the heat, so more scattering can raise them.", "Branches are counted from the lowest at each wavevector.", "The phonons' mesh has 567 wavevectors, and a listed mode's share of the heat is that of all its equivalent wavevectors together. The modes nearest Γ also stand for the longer waves that the mesh misses, so their shares, and those of the lowest frequencies, depend on the mesh.", "Tunnelling between branches is in the conductivity, and is left out of the shares of the heat and of the medians.", "The grains' walls are taken to scatter every phonon. The values by axis within one grain have the bulk crystal's tunnelling.", "This cell is nearly made up of copies of a smaller one, whose branches it folds together, so tunnelling's share isn't settled. In our test, on structures that a learned potential relaxed and with its forces, practically pure MgO, Si and AlN in cells of 16 to 64 atoms got 11 to 25% less conductivity than in their own cells, and up to 22% of it counted as tunnelling, against under 1%.", "An element's sites are numbered in the order in which the structure lists them.", "The heat capacity and the diffusivity too are the vibrations' alone.", "Wavevectors q are in the reciprocal axes of the conventional cell.", "The remaining notes are on the crystal's structure and ground state.", "In our tests on oxides, the gap in r²SCAN with a U missed measured ones by 0.5 eV on average, and was about as often too wide as too narrow.", "r²SCAN+U can choose the wrong magnetic order, or give one to a crystal that really has none."], "caution": "The crystal's structure or ground state is in some doubt; see the notes after the results.", "values": {"conductivity_W_per_m_K": 11, "conductivity_by_axis_W_per_m_K": {"a": 11, "b": 9.0, "c": 12}, "principal_conductivities_W_per_m_K": [9.0, 11, 12], "isotopically_pure_conductivity_W_per_m_K": 11, "conductivity_in_100_nm_grains_W_per_m_K": 7.9, "conductivity_by_axis_within_one_100_nm_grain_W_per_m_K": {"a": 8.0, "b": 7.5, "c": 8.4}, "frequency_below_which_heat_is_carried_in_100_nm_grains_cm-1": {"50%": 174, "90%": 347}, "percent_of_heat_by_the_lowest_three_branches_in_100_nm_grains": 63, "lattice_thermal_diffusivity_mm2_per_s": 2.6, "isochoric_heat_capacity_MJ_per_m3_K": 4.04, "heat_carriers": {"median_free_path_nm": 16, "median_speed_km_per_s": 5.1, "median_lifetime_ps": 3.3, "percent_of_heat_capacity_that_carries_half_the_heat": 1.2}, "frequency_below_which_heat_is_carried_cm-1": {"50%": 142, "90%": 325}, "percent_of_heat_by_frequency_cm-1": {"0 to 50": 10, "50 to 100": 25, "100 to 150": 18, "150 to 200": 17, "200 to 250": 9, "250 to 300": 5, "300 to 350": 8, "350 to 400": 2, "over 400": 5}, "percent_of_heat_by_branch": {"1": 23, "2": 26, "3": 23, "4": 3, "5": 3, "6": 1, "7 to 48": 21}, "modes_that_carry_the_most_heat": [{"branch": 1, "at": "q = (1/9, 0, −1/9)", "equivalent_wavevectors": 2, "frequency_cm-1": 48, "speed_km_per_s": 5.4, "lifetime_ps": 81, "percent_of_heat": 4.2}, {"branch": 2, "at": "q = (1/9, 0, −1/9)", "equivalent_wavevectors": 2, "frequency_cm-1": 48, "speed_km_per_s": 5.4, "lifetime_ps": 70, "percent_of_heat": 3.7}, {"branch": 3, "at": "q = (0, 0, 1/9)", "equivalent_wavevectors": 2, "frequency_cm-1": 68, "speed_km_per_s": 8.9, "lifetime_ps": 25, "percent_of_heat": 3.5}, {"branch": 3, "at": "q = (1/9, 0, 0)", "equivalent_wavevectors": 2, "frequency_cm-1": 69, "speed_km_per_s": 9.1, "lifetime_ps": 24, "percent_of_heat": 3.4}, {"branch": 2, "at": "q = (1/9, 0, 1/9)", "equivalent_wavevectors": 2, "frequency_cm-1": 69, "speed_km_per_s": 5.5, "lifetime_ps": 42, "percent_of_heat": 1.7}, {"branch": 3, "at": "q = (0, 1/7, 0)", "equivalent_wavevectors": 2, "frequency_cm-1": 72, "speed_km_per_s": 8.9, "lifetime_ps": 10.0, "percent_of_heat": 1.6}, {"branch": 3, "at": "q = (1/9, 1/7, −1/9)", "equivalent_wavevectors": 4, "frequency_cm-1": 106, "speed_km_per_s": 8.7, "lifetime_ps": 6.5, "percent_of_heat": 1.5}, {"branch": 1, "at": "q = (0, 1/7, 1/9)", "equivalent_wavevectors": 4, "frequency_cm-1": 60, "speed_km_per_s": 5.4, "lifetime_ps": 16, "percent_of_heat": 1.4}], "heat_capacity_weighted_anharmonic_linewidth_percent_of_frequency": 1.8, "cubic_forces_at_classical_thermal_displacements_percent_of_harmonic": 19, "four_phonon_percent_of_heat_carrying_phonons_scattering": 11, "tunnelling_percent_of_conductivity": null}, "structure": {"cell": {"a": 5.203, "b": 5.996, "c": 5.162, "beta": 109.34}, "sites": [["Mg", "2e", 0, 0.1236, 0.25], ["Mg", "2e", 0, 0.626, 0.25], ["Mg", "2f", 0.5, 0.8769, 0.25], ["V", "2f", 0.5, 0.3792, 0.25], ["O", "4g", 0.2398, 0.3691, 0.5001], ["O", "4g", 0.2485, 0.1219, 0.9962]], "relaxed_in": "r²SCAN+U (U = 1 eV on V)", "starting_structure": "a calculated one from the Open Quantum Materials Database"}, "ground_state": {"method": "r²SCAN+U", "program": "dft", "energy_above_hull_meV_per_atom": 4, "magnetic_order": "antiferromagnetic"}, "notes_on_the_results": {"notes": ["The direction of the lowest principal value lies along b.", "The conductivity would be 16% higher without four-phonon scattering, and unchanged in the relaxation-time approximation.", "Our own correction for the longest sound waves, which phono3py's mesh samples poorly, gives 11% of the conductivity.", "Tunnelling isn't calculated again for the mean values without four-phonon scattering, with one isotope of each element and in grains, but is held at 0.99 W/(m K).", "By the fitted force constants, the lowest optical mode at Γ is 223 cm⁻¹, moving the atoms mostly along c, with 76% of its kinetic energy on V, 14% on Mg (11% on Mg2) and 10% on O; and the lowest mode of the waves that double the cell, at q = (0, 1/2, 0), is 138 cm⁻¹, with 44% of its kinetic energy on V, 29% on Mg (22% on Mg2) and 27% on O (22% on O1).", "A separate calculation of its harmonic spectrum, by frozen waves, found no imaginary mode at its own wavevectors.", "The remaining notes are on the crystal's structure and ground state.", "The lowest calculated mixture of competing phases rests on the fitted energy of V, with which that metal's compounds are usually off by 0.1 eV for each of its atoms, and seldom by over 0.3. Alloys and other metal-rich compounds of V are left out in r²SCAN+U, and one of them might lower the mixture."]}, "run_times": {"this_property": ["Drawing of randomly displaced supercells: 3 s on 4 vCPUs (Intel Xeon).", "r²SCAN+U single point, 50 runs (spin-polarised): from 27 s (96 atoms, 6 k-points) to 1.7 min (160 atoms, 2×2×2 k-mesh) on 16 vCPUs, summing to 44 min.", "PBEsol+U single point (32 atoms, 36 k-points, spin-polarised): 21 s on 4 vCPUs (AMD EPYC).", "PBEsol+U single point (32 atoms, 144 k-points, spin-polarised): 12 s on 16 vCPUs (AMD EPYC).", "PBEsol+U relaxation (32 atoms, 36 k-points, spin-polarised, 5 steps): 15 s on 16 vCPUs (AMD EPYC).", "PBEsol+U single point with band energies, 2 runs (32 atoms, 144 k-points, spin-polarised): 16 s (bands at 5 k-points) and 36 s (bands at 78 k-points) on 16 vCPUs (AMD EPYC).", "PBEsol+U DFPT permittivity and Born charges with their ground state (32 atoms, 60 k-points, 120-point k-mesh for the field's response in a reduced basis, spin-polarised): 7.2 min on 16 vCPUs (AMD EPYC).", "phono3py and FourPhonon, phonon Boltzmann transport with three-phonon scattering and randomly sampled four-phonon processes, after a fit of force constants to given forces (16 atoms, 567 three-phonon q-points): 6.6 min on 16 vCPUs (Intel Xeon).", "Together these used 16 vCPU-hours."]}}